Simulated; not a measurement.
{"material": "amorphous Al₂Ti₂O₇ on monolayer WS₂", "family": "amorphous insulators on monolayer channels", "design": {"channel": "WS2", "host": "Ti", "guest": "Al", "share": 0.5, "nitrogen": 0}, "what": "one cell of amorphous Al₂Ti₂O₇", "formula": "Al20Ti20O70", "method": "Quenched from the melt with the learned potential PET-MAD, which also gave the vibrations, and relaxed with its cell in r²SCAN (our DFT code). The gap with vibrations is from one snapshot, so its difference from the gap at rest is noisy. A gap is at Γ. It passes over one filled level for every 20 anions, and up to as many empty ones that are spread over fewer than ten atoms. The optical permittivity is from r²SCAN in VASP.", "check_against_measurements": {"summary": "This method failed its check, against 20 barriers for holes by photoemission on MoS₂ and WS₂ of one or more layers. A change of insulator was 1.31 eV off (root mean square), where 0.5 was allowed and predicting no change gives 1.28. The values were 1.0 eV off, and the worst, one each of TiO₂ and ZnO, 2.5 eV. Three changes of channel on silica were 0.95 eV off, against 0.57. Six conduction edges by internal photoemission were from 0.4 eV too low to 1.4 eV too high. These figures are from before hydrogen was tethered to the anions in the melt. The channel's gap, which the barrier for electrons subtracts, is unchecked, as are the density, the permittivity and the bonds.", "properties": {}}, "caveats": ["By our own rule, a cell is partly crystallised if its cations' strongest Bragg peak is over half a perfect crystal's. Glassy ones have 0.15 to 0.4 of it, and some lie between.", "The hybrid's gaps of these glasses can miss those of real films by about 2 eV either way. Silica's is 9.9 eV against a measured 8.9 (Afanas'ev and Stesmans, 2000)."], "quench_ps": 14.1, "partly_crystallised": false, "density_g_cm3": 2.952, "optical_permittivity_zz": 3.323, "gap_ev": {"r2scan": 3.294, "hse06": 4.589, "dielectric_dependent_pbe0": 5.888, "dielectric_dependent_pbe0_with_vibrations": 5.588}, "cations": {"Al": {"anions_around": 4.3, "median_bond_angstrom": 1.789}, "Ti": {"anions_around": 5.25, "median_bond_angstrom": 1.921}}, "largest_force_left_ev_angstrom": 0.033, "structure_from_learned_potential": {"lattice_angstrom": [[11.378, 0.0, 0.0], [0.0, 11.378, 0.0], [0.0, 0.0, 11.378]], "sites_fractional": [["Ti", 0.0282, 0.6993, 0.5941], ["O", 0.667, 0.0329, 0.2623], ["O", 0.3562, 0.686, 0.0253], ["Ti", 0.198, 0.6588, 0.1008], ["Al", 0.7869, 0.6938, 0.7589], ["Ti", 0.0686, 0.7777, 0.8573], ["O", 0.9914, 0.5395, 0.5665], ["Al", 0.1689, 0.4239, 0.7853], ["Al", 0.5654, 0.6788, 0.2763], ["O", 0.5145, 0.5405, 0.8804], ["Al", 0.2654, 0.4058, 0.2582], ["O", 0.1101, 0.9338, 0.3243], ["O", 0.3764, 0.7822, 0.5319], ["Al", 0.7174, 0.5483, 0.5151], ["Al", 0.1664, 0.2346, 0.0274], ["Al", 0.5433, 0.3135, 0.6341], ["O", 0.9463, 0.7201, 0.7323], ["O", 0.8308, 0.6465, 0.1298], ["Al", 0.851, 0.2011, 0.7521], ["O", 0.617, 0.568, 0.3855], ["O", 0.5883, 0.6233, 0.1357], ["O", 0.8331, 0.2834, 0.8855], ["O", 0.8297, 0.3252, 0.6548], ["Ti", 0.2454, 0.0105, 0.9638], ["O", 0.9249, 0.9775, 0.1119], ["O", 0.4072, 0.3581, 0.6959], ["Al", 0.6407, 0.8916, 0.2085], ["O", 0.5999, 0.3175, 0.7898], ["O", 0.815, 0.44, 0.4552], ["O", 0.2812, 0.0294, 0.5633], ["O", 0.0044, 0.4498, 0.7916], ["O", 0.011, 0.31, 0.4887], ["O", 0.669, 0.7922, 0.3266], ["O", 0.4347, 0.3161, 0.4914], ["Ti", 0.4557, 0.3999, 0.8505], ["Ti", 0.3051, 0.6697, 0.636], ["O", 0.8906, 0.8232, 0.2845], ["O", 0.1847, 0.313, 0.6614], ["O", 0.1492, 0.0732, 0.0756], ["O", 0.9722, 0.8023, 0.4837], ["Al", 0.0058, 0.1016, 0.1365], ["O", 0.6379, 0.2043, 0.5639], ["O", 0.7561, 0.081, 0.7425], ["O", 0.17, 0.707, 0.4181], ["Ti", 0.0494, 0.794, 0.3268], ["Ti", 0.4109, 0.9525, 0.5295], ["O", 0.4207, 0.39, 0.2894], ["O", 0.4636, 0.1658, 0.1837], ["Ti", 0.8767, 0.83, 0.1001], ["O", 0.9911, 0.51, 0.3023], ["Al", 0.9685, 0.1807, 0.4103], ["O", 0.3304, 0.9236, 0.3759], ["O", 0.0495, 0.7054, 0.1726], ["Al", 0.3777, 0.6128, 0.8935], ["O", 0.7402, 0.6641, 0.8993], ["O", 0.7239, 0.8577, 0.0865], ["Ti", 0.7978, 0.8203, 0.4246], ["O", 0.2846, 0.165, 0.3539], ["O", 0.2178, 0.5251, 0.6618], ["O", 0.1346, 0.3305, 0.9095], ["O", 0.2169, 0.5264, 0.1741], ["O", 0.0072, 0.2347, 0.0518], ["O", 0.2599, 0.2992, 0.1374], ["Al", 0.9584, 0.5696, 0.1694], ["O", 0.7254, 0.8253, 0.7103], ["O", 0.3713, 0.7004, 0.7677], ["O", 0.1591, 0.7496, 0.6682], ["O", 0.2265, 0.4094, 0.4139], ["O", 0.5015, 0.8268, 0.2046], ["Al", 0.6192, 0.1624, 0.1902], ["Ti", 0.7066, 0.5963, 0.0364], ["Ti", 0.436, 0.2187, 0.3541], ["Ti", 0.204, 0.0403, 0.4134], ["O", 0.265, 0.7767, 0.2027], ["O", 0.301, 0.4757, 0.8695], ["Al", 0.8983, 0.465, 0.6805], ["Ti", 0.6749, 0.3034, 0.9473], ["O", 0.6823, 0.1905, 0.0575], ["Al", 0.3874, 0.8118, 0.1087], ["O", 0.7736, 0.6925, 0.5012], ["Al", 0.0738, 0.2194, 0.6107], ["O", 0.8161, 0.1867, 0.4371], ["O", 0.616, 0.2384, 0.329], ["O", 0.4912, 0.3191, 0.9894], ["Al", 0.9703, 0.4512, 0.4363], ["Ti", 0.6845, 0.9655, 0.6641], ["O", 0.9514, 0.8054, 0.953], ["Al", 0.7532, 0.3111, 0.519], ["O", 0.7328, 0.9622, 0.4978], ["O", 0.3034, 0.1683, 0.9561], ["O", 0.4956, 0.0762, 0.4334], ["O", 0.6168, 0.4259, 0.5474], ["O", 0.5239, 0.9673, 0.6436], ["O", 0.421, 0.6398, 0.3333], ["O", 0.7134, 0.4343, 0.0189], ["Ti", 0.6617, 0.1069, 0.4273], ["O", 0.0741, 0.1033, 0.5018], ["O", 0.9743, 0.4765, 0.0467], ["O", 0.9958, 0.1718, 0.7282], ["Ti", 0.4837, 0.4813, 0.4197], ["Ti", 0.2872, 0.4033, 0.5627], ["Al", 0.3905, 0.2378, 0.0701], ["O", 0.7753, 0.5603, 0.6748], ["O", 0.3928, 0.5423, 0.5379], ["O", 0.1588, 0.9133, 0.8714], ["Ti", 0.3132, 0.758, 0.3685], ["O", 0.0187, 0.1536, 0.2756], ["O", 0.3644, 0.9347, 0.0241], ["O", 0.1441, 0.6671, 0.9419], ["Ti", 0.9735, 0.361, 0.9459]]}, "structure_after_r2scan": {"lattice_angstrom": [[11.633, -0.094, -0.169], [-0.094, 11.359, -0.258], [-0.169, -0.258, 11.148]], "sites_fractional": [["Ti", 0.0205, 0.7042, 0.5887], ["O", 0.6635, 0.0326, 0.2598], ["O", 0.3507, 0.6864, 0.0337], ["Ti", 0.1959, 0.6518, 0.1016], ["Al", 0.7895, 0.6954, 0.7614], ["Ti", 0.0655, 0.7667, 0.8589], ["O", 0.9891, 0.5418, 0.5647], ["Al", 0.1741, 0.427, 0.7887], ["Al", 0.5614, 0.6818, 0.2811], ["O", 0.5189, 0.5446, 0.8957], ["Al", 0.2728, 0.4054, 0.2583], ["O", 0.1131, 0.9417, 0.3177], ["O", 0.3657, 0.7874, 0.5435], ["Al", 0.7221, 0.5499, 0.5098], ["Al", 0.1674, 0.2328, 0.0218], ["Al", 0.5467, 0.3178, 0.6326], ["O", 0.9427, 0.7243, 0.7298], ["O", 0.8287, 0.6459, 0.1283], ["Al", 0.8505, 0.2059, 0.7441], ["O", 0.6125, 0.5785, 0.3945], ["O", 0.5874, 0.6219, 0.139], ["O", 0.8333, 0.2882, 0.8834], ["O", 0.8269, 0.3295, 0.6509], ["Ti", 0.2402, 0.0053, 0.9718], ["O", 0.9202, 0.9769, 0.0973], ["O", 0.4134, 0.3608, 0.6956], ["Al", 0.6395, 0.8872, 0.2059], ["O", 0.6025, 0.3225, 0.7914], ["O", 0.8097, 0.4355, 0.4457], ["O", 0.2868, 0.0374, 0.5704], ["O", 0.0105, 0.4497, 0.7873], ["O", 0.0054, 0.3138, 0.4883], ["O", 0.6756, 0.7917, 0.324], ["O", 0.4377, 0.3154, 0.4911], ["Ti", 0.4614, 0.401, 0.856], ["Ti", 0.2991, 0.6687, 0.6426], ["O", 0.8946, 0.8287, 0.2789], ["O", 0.1911, 0.3121, 0.6624], ["O", 0.1472, 0.0739, 0.0818], ["O", 0.9791, 0.8171, 0.4819], ["Al", 0.0009, 0.1032, 0.1242], ["O", 0.6382, 0.2057, 0.5654], ["O", 0.7608, 0.0815, 0.7424], ["O", 0.1649, 0.7111, 0.418], ["Ti", 0.0533, 0.8, 0.3241], ["Ti", 0.4094, 0.9544, 0.5359], ["O", 0.4253, 0.3959, 0.2902], ["O", 0.4666, 0.1656, 0.1807], ["Ti", 0.869, 0.8296, 0.0948], ["O", 0.9847, 0.5146, 0.302], ["Al", 0.9624, 0.1801, 0.4063], ["O", 0.3315, 0.9218, 0.3804], ["O", 0.0516, 0.7008, 0.1734], ["Al", 0.3838, 0.6128, 0.9012], ["O", 0.7388, 0.6613, 0.8979], ["O", 0.7178, 0.8521, 0.081], ["Ti", 0.8072, 0.8195, 0.4204], ["O", 0.2892, 0.159, 0.3503], ["O", 0.221, 0.5226, 0.6652], ["O", 0.141, 0.3376, 0.912], ["O", 0.22, 0.5246, 0.1793], ["O", 0.0122, 0.2281, 0.0332], ["O", 0.2653, 0.2964, 0.1361], ["Al", 0.9536, 0.5714, 0.1674], ["O", 0.7244, 0.82, 0.708], ["O", 0.37, 0.7009, 0.7774], ["O", 0.1517, 0.7403, 0.674], ["O", 0.232, 0.4008, 0.4129], ["O", 0.5011, 0.8264, 0.2105], ["Al", 0.62, 0.1636, 0.1901], ["Ti", 0.6994, 0.5967, 0.0355], ["Ti", 0.4409, 0.2096, 0.3555], ["Ti", 0.2097, 0.0426, 0.4169], ["O", 0.2595, 0.7781, 0.2086], ["O", 0.3103, 0.4745, 0.8729], ["Al", 0.9013, 0.4677, 0.6774], ["Ti", 0.6808, 0.3006, 0.9467], ["O", 0.6823, 0.1898, 0.0572], ["Al", 0.3796, 0.8159, 0.1207], ["O", 0.7984, 0.6856, 0.4878], ["Al", 0.073, 0.2274, 0.6087], ["O", 0.8138, 0.1793, 0.4408], ["O", 0.6173, 0.2375, 0.3359], ["O", 0.4893, 0.3119, 0.9878], ["Al", 0.9615, 0.4498, 0.4309], ["Ti", 0.6866, 0.961, 0.6657], ["O", 0.9499, 0.7891, 0.9549], ["Al", 0.7471, 0.3108, 0.5116], ["O", 0.7331, 0.9591, 0.4993], ["O", 0.2964, 0.1607, 0.9517], ["O", 0.4965, 0.0732, 0.4316], ["O", 0.6177, 0.4285, 0.5447], ["O", 0.5297, 0.9693, 0.646], ["O", 0.4201, 0.6452, 0.3381], ["O", 0.7114, 0.4342, 0.0252], ["Ti", 0.6628, 0.0994, 0.43], ["O", 0.0777, 0.1113, 0.493], ["O", 0.9747, 0.4748, 0.0441], ["O", 0.9935, 0.1828, 0.7243], ["Ti", 0.4848, 0.484, 0.4251], ["Ti", 0.2924, 0.3999, 0.565], ["Al", 0.3898, 0.2336, 0.0667], ["O", 0.7804, 0.5623, 0.6697], ["O", 0.3903, 0.5446, 0.5424], ["O", 0.1523, 0.9035, 0.8771], ["Ti", 0.3096, 0.7551, 0.3754], ["O", 0.9894, 0.1666, 0.2621], ["O", 0.3585, 0.9377, 0.0381], ["O", 0.1409, 0.6546, 0.9398], ["Ti", 0.98, 0.3594, 0.9372]]}, "run_times": ["r²SCAN and HSE06 on the channel in our DFT code, 2 runs (3 to 12 atoms): 22 to 28 s each on 16 vCPUs (AMD EPYC, Intel Xeon).", "melt, quench and vibrations of the glass with PET-MAD, 6 runs (110 atoms): 818 to 1,363 s each on 4 vCPUs (Intel Xeon).", "r²SCAN relaxation of the glass in our DFT code, 6 runs (110 atoms): 114 to 442 s each on 16 vCPUs (AMD EPYC, Intel Xeon).", "levels of the glass in our DFT code, once with HSE06 and twice with dielectric-dependent PBE0, 6 runs (110 atoms): 258 to 387 s each on 16 vCPUs (AMD EPYC, Intel Xeon).", "melt and quench of the film with PET-MAD, 16 runs (133 atoms): 1,042 to 1,941 s each on 4 vCPUs (Intel Xeon).", "relaxation of the sheet on the film with PET-MAD and D3, 16 runs (169 atoms): 486 to 918 s each on 4 vCPUs (AMD EPYC).", "r²SCAN+rVV10 relaxation of the stack in our DFT code, 16 runs (169 atoms): 56 to 456 s each on 16 vCPUs (AMD EPYC, Intel Xeon)."]}